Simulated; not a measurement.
{"formula": "MgAg6Al6", "space_group": "P6/mmm", "property": "plasma frequency and Fermi velocity", "method": {"name": "r²SCAN", "program": "The DFT code and BoltzTraP2 26.3.1", "known_error": "In our tests on 28 metals, its plasma frequencies missed the measured ones by 13% in the median and were mostly too high, most of all in the magnets Fe and FeSn, at 1.7 and 2.6 times the measured."}, "notes": ["BoltzTraP2 interpolated the bands from 198 irreducible k-points. The sums over the Fermi surface are at 300 K, without spin–orbit coupling. The plasma frequency is Drude's, unscreened. All electrons are taken to have one mean free path λ, which isn't calculated. Correlations that make electrons heavier are left out."], "values": {"plasma_frequency_eV": 4.84, "rms_fermi_velocity_1e5_m_per_s": 8.76, "resistivity_times_mean_free_path_1e-16_ohm_m2": 19.5, "lowest_plasma_frequency_eV": 4.79, "highest_plasma_frequency_eV": 4.93, "resistivity_times_mean_free_path_along_best_axis_1e-16_ohm_m2": 19.2, "resistivity_times_mean_free_path_along_worst_axis_1e-16_ohm_m2": 20.2}, "structure": {"cell": {"a": 5.342, "c": 9.04}, "sites": [["Mg", "1a", 0, 0, 0], ["Ag", "2c", "1/3", "2/3", 0], ["Ag", "2d", "1/3", "2/3", 0.5], ["Ag", "2e", 0, 0, 0.3285], ["Al", "6i", 0.5, 0, 0.2453]], "relaxed_in": "r²SCAN", "starting_structure": "a calculated one from the Alexandria database"}, "ground_state": {"method": "r²SCAN", "program": "dft", "energy_above_hull_meV_per_atom": 59, "magnetic_order": "none"}, "notes_on_the_results": {"notes": ["The plasma frequency is 4.79 eV in the ab plane and 4.93 along c, with a root mean square of 4.84. On their own k-mesh, these sums have 0.20 states per eV and atom at the Fermi level.", "The resistivity times λ is 19.2 × 10⁻¹⁶ Ω m² in the ab plane and 20.2 along c, with a harmonic mean of 19.5."]}, "run_times": {"this_property": ["r²SCAN single point with band energies (13 atoms, 320 k-points, bands at 36 k-points): 17 s on 4 vCPUs (AMD EPYC).", "r²SCAN single point with band energies, 4 runs (13 atoms, 320 k-points): from 8 s (bands at 95 k-points) to 17 s (bands at 320 k-points) on 16 vCPUs (AMD EPYC), summing to 54 s.", "BoltzTraP2, band interpolation and Boltzmann transport, 3 runs (13 atoms, 6 bands): from 11 s (36 irreducible k-points) to 13 s (198 irreducible k-points) on 4 vCPUs (AMD EPYC), summing to 37 s.", "Together these used 18 vCPU-minutes."]}}